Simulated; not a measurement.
{"formula": "K3Cu2HP4O14", "space_group": "P-1", "property": "electronic permittivity and Born charges", "method": {"name": "HSE06 perturbation theory, with the ions held, on the structure from r²SCAN, in its magnetic order", "program": "dft", "known_error": "In our tests of HSE06 on 15 magnetic insulators, beside four in which it gave no value or didn't finish, the electronic permittivity was typically 6% from the measured one, and no crystal's mean error was much over 10%, except in two compounds of Eu, whose values were 20 and 51% too high, but no tested crystal was molecular or hydrogen-bonded."}, "notes": ["The indices and the reflectance, at normal incidence, hold well below the gap and above the vibrations, and the polarisability is by Clausius and Mossotti's relation. A single permittivity is a mean over directions, and the single index and the reflectance follow from the mean electronic permittivity. The principal indices are listed lowest first, and the birefringence is their spread.", "Tensors have x along a and y in the plane of a and b, and a Born tensor is that of the atom at its site's listed position, with a row for each direction of the field. An element's sites are numbered in the structure's order.", "The remaining notes are on the crystal's structure and ground state.", "r²SCAN can choose the wrong magnetic order, or give one to a crystal that really has none."], "caution": "Some of these results are doubtful; see the notes after them.", "structure": {"cell": {"a": 5.263, "b": 5.542, "c": 12.717, "alpha": 90.64, "beta": 100.43, "gamma": 117.07}, "sites": [["K", "1a", 0, 0, 0], ["K", "2i", 0.204, 0.852, 0.5637], ["Cu", "2i", 0.0249, 0.7676, 0.2798], ["H", "1e", 0.5, 0.5, 0], ["P", "2i", 0.412, 0.466, 0.3411], ["P", "2i", 0.4386, 0.7055, 0.1484], ["O", "2i", 0.2357, 0.1171, 0.8094], ["O", "2i", 0.2539, 0.378, 0.6232], ["O", "2i", 0.255, 0.8389, 0.1696], ["O", "2i", 0.2694, 0.6353, 0.3733], ["O", "2i", 0.2865, 0.1846, 0.3765], ["O", "2i", 0.3438, 0.4339, 0.2106], ["O", "2i", 0.3646, 0.6025, 0.0293]], "relaxed_in": "r²SCAN", "starting_structure": "a calculated one from the Materials Project"}, "values": {"electronic_permittivity": 2.49, "refractive_index": 1.58, "principal_refractive_indices": [1.524, 1.563, 1.642], "birefringence": 0.118, "reflectance_below_the_gap": 0.05, "electronic_polarisability_Å3_per_formula_unit": 25.6, "electronic_permittivity_tensor": [[2.69, -0.02, -0.04], [-0.02, 2.36, -0.05], [-0.04, -0.05, 2.41]], "born_charges_e": [{"site": "K1", "mean": 1.22, "tensor": [[1.09, 0.01, 0.08], [0.02, 1.24, -0.19], [0.02, -0.07, 1.34]]}, {"site": "K2", "mean": 1.24, "tensor": [[1.24, 0, -0.03], [-0.01, 1.24, 0.04], [0, 0.04, 1.23]]}, {"site": "Cu", "mean": 2.06, "tensor": [[2.82, -0.01, -0.09], [0.01, 1.67, -0.1], [-0.01, -0.26, 1.68]]}, {"site": "H", "mean": 1.11, "tensor": [[1.7, -0.63, -0.65], [-0.68, 0.64, 0.33], [-1.54, 0.72, 0.98]]}, {"site": "P1", "mean": 3.38, "tensor": [[3.78, -0.02, -0.05], [0.03, 3.49, -0.45], [0.01, -0.3, 2.87]]}, {"site": "P2", "mean": 3.42, "tensor": [[3.9, 0.06, -0.13], [-0.03, 2.67, 0.03], [-0.06, -0.03, 3.7]]}, {"site": "O1", "mean": -1.53, "tensor": [[-2.15, -0.36, -0.54], [-0.31, -1.12, -0.08], [-0.42, -0.07, -1.33]]}, {"site": "O2", "mean": -1.64, "tensor": [[-2.3, -0.61, -0.01], [-0.56, -1.42, 0.06], [-0.06, 0.04, -1.19]]}, {"site": "O3", "mean": -1.58, "tensor": [[-2.41, 0.33, 0.49], [0.35, -1.02, 0.01], [0.41, 0.03, -1.31]]}, {"site": "O4", "mean": -1.64, "tensor": [[-2.3, 0.67, 0.04], [0.56, -1.43, 0.05], [0.04, 0.02, -1.19]]}, {"site": "O5", "mean": -1.62, "tensor": [[-1.28, -0.04, 0.02], [-0.05, -2.42, 0.13], [0, 0.23, -1.17]]}, {"site": "O6", "mean": -1.58, "tensor": [[-1.02, -0.03, 0.06], [0, -1.53, 0.59], [0, 0.63, -2.18]]}, {"site": "O7", "mean": -1.67, "tensor": [[-1.68, 0.33, 0.52], [0.33, -1.07, -0.35], [0.86, -0.65, -2.26]]}]}, "ground_state": {"method": "r²SCAN", "program": "dft", "energy_above_hull_meV_per_atom": 0, "magnetic_order": "antiferromagnetic"}, "notes_on_the_results": {"notes": ["The structure's stability wasn't tested in HSE06. In r²SCAN a vibration at Γ is imaginary, at 182i cm⁻¹.", "The remaining notes are on the crystal's structure and ground state.", "Without a U, the gap in r²SCAN of a compound with moments on an open d shell can be several times too narrow."]}, "run_times": {"this_property": ["HSE06 single point (48 atoms, 8 k-points, spin-polarised): 51 s on 16 vCPUs (AMD EPYC).", "HSE06 DFPT permittivity and Born charges with their ground state (48 atoms, 8 k-points, further k-points of its own for the field's response, spin-polarised): 25 min on 32 vCPUs (Intel Xeon).", "Together these used 14 vCPU-hours."]}}